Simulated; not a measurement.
{"formula": "Sr2Pt5Si3", "space_group": "Ibam", "property": "relaxed structure and formation energy", "method": {"name": "r²SCAN", "program": "our DFT code", "known_error": "On alloys and other crystals with few anions or none in our tests, it missed measured formation enthalpies by 0.05 eV per atom and volumes by 1.5% on average. Its competing phases and elements may have used any of our builds. Put on one zero, their energies agreed within 0.13 meV per atom in nine of ten, but about one magnetic run in fifty ended in another state."}, "notes": ["A learned potential took the relaxation's first steps, and DFT finished it. No distortion of lower symmetry was looked for, except any that an order of spins or orbitals brings, so the crystal may be unstable against one.", "The values with spin–orbit coupling rest on a further run, with no atom moved. All the others leave it out. In our tests on six compounds, our DFT code and VASP differed by 0.01 eV per atom on average in the coupling's effect on the formation energy.", "The hull is built from a list of measured and predicted phases of these elements, in the same method. Most of those were relaxed by a learned potential and then loosely by DFT, which in a few left the potential's cell as it was.", "In our tests the cohesive energies of 22 transition metals missed by 0.4 eV per atom on average, and a compound carries its elements' errors in proportion.", "The states at the Fermi level are averaged over about 0.1 eV.", "A label such as Pt1 counts that element's sites, in the structure's order.", "The formation energy is relative to fcc Sr (ferromagnetic in r²SCAN, unlike the real metal; the moments lower that metal by about 8 meV per Sr atom), fcc Pt and diamond Si.", "Our list of phases has no other structure of this formula, so none was compared."], "values": {"formation_energy_eV_per_atom": -0.975, "energy_above_hull_meV_per_atom": 19, "cohesive_energy_eV_per_atom": 5.57, "band_gap_eV": 0.0, "states_at_fermi_level_per_eV_per_atom": 0.36, "unenhanced_sommerfeld_coefficient_mJ_per_K2_per_mol_of_atoms": 0.85, "density_g_per_cm3": 10.86, "volume_Å3_per_atom": 18.88, "magnetic_order": "none", "formation_energy_with_spin_orbit_eV_per_atom": -0.946, "band_gap_with_spin_orbit_eV": 0.0, "states_at_fermi_level_with_spin_orbit_per_eV_per_atom": 0.37, "dimensions_of_bonding": 3, "is_polar": false, "nearest_neighbours_Å": {"Pt–Si": 2.4, "Sr–Pt": 3.11}, "neighbours": {"Sr": "11 Pt at 3.11 to 3.45 Å and 6 Si at 3.26 to 3.43 Å [1 more Si at 3.61 Å]", "Pt1": "4 Si at 2.47 Å, 2 Pt at 2.80 Å and 4 Sr at 3.35 Å [2 more Pt at 3.20 Å]", "Pt2": "2 Si at 2.40 Å (112° apart), 3 Pt (1 at 2.80 and 2 at 2.85 Å) and 4 Sr (2 at 3.11 and 2 at 3.32 Å) [2 more Pt at 3.20 Å]", "Pt3": "3 Si at 2.40 Å, 2 Pt at 2.85 Å and 5 Sr at 3.28 to 3.45 Å", "Si1": "4 Pt at 2.40 Å, 2 Si at 3.20 Å and 4 Sr at 3.26 Å", "Si2": "5 Pt (3 at 2.40 and 2 at 2.47 Å) and 4 Sr (1 at 3.31, 1 at 3.38 and 2 at 3.43 Å) [1 more Sr at 3.61 Å]"}, "lowest_mixture_of_other_formulas": [{"formula": "Sr2Pt7Si4", "space_group": "Pnma", "share_of_atoms": 0.433, "formation_energy_eV_per_atom": -0.942, "structure_is_by_analogy": true}, {"formula": "SrPt2Si", "space_group": "Cmcm", "share_of_atoms": 0.4, "formation_energy_eV_per_atom": -1.045, "structure_is_from": "our own calculations"}, {"formula": "SrPt2Si2", "space_group": "C2/c", "share_of_atoms": 0.167, "formation_energy_eV_per_atom": -1.004, "structure_is_from": "our own calculations"}], "energy_above_that_mixture_meV_per_atom": 19}, "structure": {"cell": {"a": 9.426, "b": 12.53, "c": 6.394}, "sites": [["Sr", "8j", 0.2435, 0.3664, 0], ["Pt", "4a", 0, 0, 0.25], ["Pt", "8g", 0, 0.2238, 0.25], ["Pt", "8j", 0.1205, 0.6111, 0], ["Si", "4b", 0.5, 0, 0.25], ["Si", "8j", 0.1256, 0.1173, 0]], "relaxed_in": "r²SCAN", "before_relaxation": {"source": "a calculated one from the Alexandria database", "space_group": "Ibam", "cell": {"a": 9.51, "b": 12.611, "c": 6.417}, "sites": [["Sr", "8j", 0.2425, 0.3668, 0], ["Pt", "4a", 0, 0, 0.25], ["Pt", "8g", 0, 0.2243, 0.25], ["Pt", "8j", 0.1209, 0.6114, 0], ["Si", "4b", 0.5, 0, 0.25], ["Si", "8j", 0.1262, 0.1177, 0]]}}, "notes_on_the_results": {"notes": ["No lower state came from starting with parallel spins."]}, "run_times": {"relaxation_and_ground_state": ["The learned potential PET-MAD, first guess at the structure, which DFT may not use (20 atoms): 15 s on 4 vCPUs (AMD EPYC).", "Our DFT code, r²SCAN single point, 5 runs (20 atoms): from 17 s (96 k-points, light settings) to 67 s (96 k-points, spin-polarised, light settings) on 4 vCPUs, summing to 2.9 min.", "Our DFT code, r²SCAN relaxation, 2 runs (20 atoms, 96 k-points): 50 s (2 steps) and 93 s (10 steps) on 4 vCPUs.", "Our DFT code, r²SCAN single point with band energies (20 atoms, 144 k-points, bands at 123 k-points): 21 s on 16 vCPUs (AMD EPYC).", "Our DFT code, r²SCAN single point with density of states (20 atoms, 45 k-points, 360-point k-mesh for the density of states): 96 s on 4 vCPUs (Intel Xeon Platinum 8259CL).", "Our DFT code, r²SCAN+SOC single point with density of states (20 atoms, 45 k-points, 360-point k-mesh for the density of states): 37 s on 16 vCPUs (AMD EPYC).", "Together these used 44 vCPU-minutes."]}}